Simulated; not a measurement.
{"formula": "MgZrIr2", "space_group": "P4/mmm", "property": "orbital make-up of the electronic states", "method": {"name": "r²SCAN, with Löwdin's projections of the states", "program": "our DFT code", "known_error": "In our tests on 61 crystals, our DFT code and VASP agreed within 0.05 eV on a centre and 1 point on a share nine times in ten, but another choice of orbitals often changes a share by 10 to 60% of itself, and typically moves a centre by 0.1 eV, or by 0.3 for an early metal's d and 0.7 for a metal's p."}, "notes": ["Our DFT code projects the states on free atoms' orbitals, made orthogonal by Löwdin's method, and our own script averages over energy, so counts and shares are approximate.", "A shell's centre is the mean energy of the middle 80% of its filled states, over all its element's atoms, and its marks are the means around their 10% and 90% points. Its count includes its share of the bonds, so a formally empty shell has one too.", "Energies are from the Fermi level, and states are counted down to −12 eV, or −17 for Zr 4d. A shell may have gaps between its marks, so its centre is a mean and needn't be a level. Weight in a distant band can pull a mark far out, and the centre too.", "Densities of states are of both spins, and are converged to about 5%, except beside narrow peaks and in dips. Those at the Fermi level are averaged over about 0.1 eV, so beside a steep edge they take in its tail.", "These states are calculated without spin–orbit coupling, which would split Ir 5d."], "caution": "Some of these results are doubtful; see the notes after them.", "structure": {"cell": {"a": 4.405, "c": 3.349}, "sites": [["Mg", "1a", 0, 0, 0], ["Zr", "1c", 0.5, 0.5, 0], ["Ir", "2e", 0, 0.5, 0.5]], "relaxed_in": "r²SCAN", "starting_structure": "a calculated one from the Open Quantum Materials Database"}, "values": {"filled_shells": {"Zr 4d": {"electrons_per_atom": 3.1, "centre_eV": -3.63, "lower_mark_eV": -5.5, "upper_mark_eV": -1.2}, "Ir 5d": {"electrons_per_atom": 8.2, "centre_eV": -3.13, "lower_mark_eV": -4.8, "upper_mark_eV": -1.6}}, "states_at_the_fermi_level_per_eV_per_atom": 0.17, "mean_states_per_eV_per_atom_in_ranges_from_the_fermi_level": {"−1.5 to 0 eV": 0.38, "−0.3 to 0 eV": 0.12, "0 to 0.3 eV": 0.22, "0 to 1.5 eV": 0.52}, "shares_at_the_fermi_level_percent": {"Ir 5d": 44, "Zr 4d": 16, "the rest": 40}, "states_at_the_fermi_level_per_eV_per_atom_of_its_element": {"Zr 4d": 0.11, "Ir 5d": 0.15}}, "ground_state": {"method": "r²SCAN", "program": "our DFT code", "energy_above_hull_meV_per_atom": 38, "magnetic_order": "none"}, "notes_on_the_results": {"notes": ["Within 1.5 eV of the Fermi level the density of states, per eV and atom and averaged over about 0.1 eV, is highest (0.96) at the upper end of that range. Within 1.5 eV of the Fermi level it is lowest (0.12) at −0.25 eV.", "The rest of the states lies in shells that aren't named, such as most elements' outer s, or in no orbital, as between the atoms. At the Fermi level it is so large that the named shells are a poor description. Most metals' empty p shells aren't projected on, so their neighbours' counts and shares take in part of that weight.", "The remaining notes are on the crystal's structure and ground state.", "The crystal lies 38 meV per atom above another structure of this formula, one from the Materials Project in space group Fm-3m."]}, "run_times": {"this_property": ["Our DFT code, r²SCAN single point with density of states (4 atoms, 704 k-points, 4,500-point k-mesh for the density of states): 20 s on 4 vCPUs (AMD EPYC)."]}}